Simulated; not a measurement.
{"formula": "Sc5SeS5", "space_group": "C2/m", "property": "vacancy", "of": {"defect": "Se vacancy", "charge": 0}, "method": {"name": "r²SCAN supercell, relaxed in a fixed cell", "program": "dft", "known_error": "In 25 pure metals the vacancy's energy was 0.3 eV from the measured one on average and up to 1.1 eV off; no alloy or metallic compound was checked, and of magnetic compounds only two oxides, whose O vacancies were 0.3 and 0.9 eV too high."}, "notes": ["It is in a supercell of 66 atoms that repeats every 11.1 Å.", "In the compound the chemical potential of Se is at most its element's, and wherever it is lower, the vacancy costs less by as much."], "structure": {"cell": {"a": 11.686, "b": 5.246, "c": 7.414, "beta": 108.2}, "sites": [["Sc", "2a", 0, 0, 0], ["Sc", "4i", 0.3315, 0, 0.6529], ["Sc", "4i", 0.3368, 0, 0.1813], ["Se", "2b", 0, 0.5, 0], ["S", "2d", 0, 0.5, 0.5], ["S", "4i", 0.1654, 0, 0.3316], ["S", "4i", 0.1722, 0, 0.8412]], "relaxed_in": "r²SCAN", "starting_structure": "a calculated one from the Alexandria database"}, "values": {"formation_energy_with_its_atom_put_in_its_element_eV": 3.88, "the_same_with_no_atom_moved_eV": 3.97, "element_as": "trigonal Se (space group P3_121)", "change_of_net_moment_muB": 0.0}, "ground_state": {"method": "r²SCAN", "program": "dft", "energy_above_hull_meV_per_atom": 42, "magnetic_order": "none"}, "notes_on_the_results": {"notes": ["Relaxing moves the nearest atoms: 6 Sc by 0.05 Å inwards on average.", "A learned potential (PET-OMat) gave DFT its first guess, and found no other low minimum by pushing the atoms around this vacancy."]}, "run_times": {"this_property": ["The learned potential PET-OMat, relaxations of a supercell with a vacancy (65 atoms, 1 defect position): 30 s on 16 vCPUs (AMD EPYC).", "r²SCAN relaxation in a fixed cell, 2 runs (12 k-points, 4 steps): 30 s (66 atoms) and 33 s (65 atoms) on 16 vCPUs (AMD EPYC).", "r²SCAN single point, 5 runs: from 22 s (65 atoms, 12 k-points) to 1.9 min (65 atoms, 120 k-points) on 16 vCPUs (AMD EPYC), summing to 4.7 min.", "r²SCAN single point (11 atoms, 72 k-points): 10 s on 4 vCPUs (AMD EPYC).", "Together these used 1.7 vCPU-hours.", "Its runs, timed or not, include those on the perfect crystal, but not any shared ones behind its element's energy."]}}